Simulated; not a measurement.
{"material": "amorphous TiO₂", "defect": "Ba in place of Ti", "method": "These results are calculated by density functional theory, in the hybrid HSE06 unless a key names another functional. The film is modelled by 6 periodic cells, with no surface, which were chosen from 8 for a low energy and a wide gap. First the learned potential PET-MAD-S 1.6 quenched them from the melt at about 50 K/ps, with springs to keep hot anions from pairing. r²SCAN then aged each by keeping whichever of over 100 local disturbances lowered it, and r²SCAN+rVV10 relaxed it to zero stress. Plain r²SCAN then relaxed its atoms once more. Each site is a random Ti atom of a cell. The film only relaxes about the defect, and isn't melted or annealed with it, so an impurity that was there during growth may be bonded otherwise. Our plane-wave PAW DFT code relaxed each charge at fixed volume and spin, first in r²SCAN (500 eV) from distorted starts and from the neighbouring charges' structures, and then in HSE06 (450 eV) from the best of those, at Γ. Spin–orbit coupling and zero-point motion are left out. Charged cells have Kumagai and Oba's correction, and vertical levels that of Gake et al., both in our own code, with the film's dielectric constants from perturbation theory in r²SCAN, at Γ in one to three of its cells.", "known_error": "In our tests, mostly on vacancies, H and main-group guests in oxides and nitrides, a site's thermodynamic level in HSE06 moved by 0.05 eV in VASP at the same structures (root mean square), by 0.2 in a cell four times as large, and by 0.2 with 60% more starts, which moved a mean of six sites by 0.1. Most hardly moved, and a few by 1 eV or more. Those starts moved HSE06's vertical levels by 0.4 eV, and formation energies in both HSE06 and r²SCAN by 0.2, apart from two sites in Si₃N₄. Where we compared them, HSE06's gaps of such cells lay from about 1.5 eV under measured ones (SiO₂ and AlN) to about 1 over (Nb₂O₅), so whether a level near an edge is in a real film's gap isn't settled.", "check_against_measurements": "In HSE06, eleven vertical levels in amorphous oxides were 0.9 eV from measured absorption, photoemission and detrapping energies (root mean square), which misses our bar of 0.6, though an absorption also has the attraction that these leave out. The error in a change was 1.2 eV, against 2.1 for predicting none. HSE06's thermodynamic levels in two silicate glasses failed against redox potentials in melts: under 80% of pairs were in order, and changes were worse than predicting none. A melt compensates each charge and these cells don't, and the errors follow the defect's charge, by about 1 eV for each unit.", "definitions": "A level is the Fermi level at which two relaxed charges are equal in energy, whatever barrier lies between them. A vertical level keeps the atoms of its first charge, and has no attraction between electron and hole. Each method's edges are its own highest filled and lowest empty levels of the same cell with nothing added. They can be tail states, and they and the film's own traps can lie on the miscoordinated atoms that a fast quench leaves. U is the level at which a charge gains an electron less that at which it loses one. It is given only at sites where every carrier is on or beside the defect, and the spin on the Ba changes in both steps with no bond between anions made or broken, so its mean needn't be the difference of the mean levels. A carrier counts as spread if under about half of it lies in a sphere of 15 atoms' volume. So small a cell can't hold a shallow, hydrogen-like state. A state with no unpaired electron is spin-restricted. Each method has its own state of each charge, which is the lowest that it found, except that one with a spread carrier has to be 0.7 eV lower to count, and one with a carrier trapped elsewhere 0.5 eV. Charges that weren't tried can be lower, as the film itself can trap further carriers. A bond is any contact within 0.45 Å of the covalent radii's sum that no third atom bridges at over 80°. Formation energies have the Fermi level at the method's own valence edge, and exchange atoms with bcc Ba and ω-Ti. They leave out what the glass itself gained, where undoing the defect shows a gain. If the Ba held all the change, its formal valence would be the charge plus 4. An atom's spin or share is that in its Voronoi cell.", "charges_tried": ["0", "−1", "−2"], "site": "1 of 6", "place_angstrom": [6.24, 6.41, 10.04], "bonds_of_the_Ti_that_was_there_in_r2scan": "O at 1.79, O at 1.85, O at 1.95, O at 1.98, O at 2.00, O at 2.19 Å", "the_host_cells_atoms_by_number_of_bonds_in_r2scan": {"O": {"2": 14, "3": 55, "4": 3}, "Ti": {"4": 1, "5": 11, "6": 22, "7": 2}}, "structure_before_relaxing_made_from_the_r2scan_host": {"lattice_angstrom": [[10.664, 0.099, 0.021], [0.099, 10.546, 0.112], [0.021, 0.118, 11.075]], "positions_angstrom": {"O1": [8.8, 3.4, 10.56], "O2": [9.72, 7.33, 10.16], "O3": [4.75, 6.49, 8.78], "O4": [3.1, 1.81, 10.62], "O5": [5.94, 9.86, 2.09], "O6": [5.13, 2.06, 8.07], "O7": [6.82, 10.5, 8.27], "O8": [3.29, 4.92, 2.75], "O9": [7.16, 10.32, 5.16], "O10": [10.29, 5.09, 1.02], "O11": [1.79, 2.48, 8.04], "O12": [2.86, 7.14, 7.31], "O13": [4.77, 0.85, 5.67], "O14": [10.26, 10.37, 5.11], "O15": [7.7, 7.9, 4.35], "O16": [4.46, 7.49, 2.28], "O17": [3.17, 9.18, 0.49], "O18": [6.52, 1.99, 11.0], "O19": [8.03, 10.03, 11.21], "O20": [10.56, 7.24, 7.83], "O21": [1.97, 7.42, 9.89], "O22": [2.68, 9.36, 2.98], "O23": [3.44, 0.05, 8.22], "O24": [3.84, 6.53, 4.94], "O25": [1.55, 10.35, 9.68], "O26": [4.18, 1.03, 3.21], "O27": [5.15, 9.0, 4.48], "O28": [8.65, 10.0, 3.05], "O29": [1.54, 6.83, 1.8], "O30": [9.84, 3.79, 7.91], "O31": [1.67, 1.27, 3.7], "O32": [7.6, 3.96, 4.65], "O33": [9.68, 2.14, 3.57], "O34": [9.09, 7.87, 1.73], "O35": [2.23, 4.7, 11.14], "O36": [9.08, 6.11, 3.54], "O37": [8.79, 5.57, 6.03], "O38": [9.51, 9.46, 8.94], "O39": [1.17, 9.17, 7.6], "O40": [0.3, 9.16, 2.86], "O41": [4.83, 3.27, 4.34], "O42": [8.1, 3.45, 1.87], "O43": [4.47, 4.78, 6.66], "O44": [0.3, 9.07, 0.34], "O45": [8.47, 1.62, 6.17], "O46": [6.2, 7.94, 11.08], "O47": [2.41, 3.32, 5.16], "O48": [3.74, 4.14, 9.2], "O49": [6.92, 1.63, 3.42], "O50": [5.19, 10.28, 10.47], "O51": [0.47, 2.68, 10.43], "O52": [5.61, 3.86, 1.54], "O53": [7.49, 5.64, 0.33], "O54": [6.21, 4.44, 9.73], "O55": [10.56, 7.53, 4.98], "O56": [2.18, 8.62, 5.2], "O57": [6.32, 6.72, 5.97], "O58": [9.71, 1.13, 1.04], "O59": [5.24, 8.75, 7.02], "O60": [1.5, 4.92, 8.7], "O61": [6.12, 5.5, 3.34], "O62": [4.41, 6.05, 11.19], "O63": [0.78, 4.79, 3.56], "O64": [0.85, 3.05, 1.94], "O65": [8.29, 8.88, 6.92], "O66": [8.31, 1.38, 9.09], "O67": [10.45, 3.67, 5.52], "O68": [1.2, 5.61, 6.14], "O69": [10.38, 1.09, 7.86], "O70": [7.39, 6.85, 8.74], "O71": [2.15, 0.57, 5.9], "O72": [7.06, 3.81, 7.34], "Ti73": [9.82, 2.92, 1.1], "Ti74": [3.1, 5.91, 9.79], "Ti75": [6.64, 3.42, 3.13], "Ti76": [5.33, 3.8, 8.12], "Ti77": [3.32, 10.65, 10.24], "Ti78": [4.73, 5.55, 1.94], "Ti79": [8.93, 7.76, 8.34], "Ti80": [7.44, 5.97, 4.61], "Ti81": [0.98, 4.05, 7.27], "Ti82": [3.41, 1.68, 4.71], "Ti83": [3.72, 8.1, 3.95], "Ti84": [9.38, 8.11, 3.58], "Ti85": [5.81, 10.7, 3.7], "Ti86": [1.64, 8.59, 1.57], "Ti87": [0.62, 2.85, 3.87], "Ti88": [0.65, 8.61, 9.5], "Ti89": [4.6, 6.89, 6.95], "Ti90": [1.29, 10.05, 4.34], "Ti91": [9.83, 2.5, 9.2], "Ti92": [1.54, 0.41, 7.6], "Ti93": [1.39, 4.95, 1.73], "Ti94": [1.28, 7.54, 6.52], "Ti95": [9.12, 6.42, 0.58], "Ti96": [3.77, 4.58, 4.9], "Ti97": [5.05, 0.29, 7.38], "Ti98": [10.35, 5.62, 4.93], "Ti99": [9.4, 9.91, 1.3], "Ti100": [5.06, 8.83, 0.93], "Ti101": [8.68, 0.77, 4.37], "Ti102": [2.23, 3.2, 9.84], "Ti103": [8.46, 3.6, 6.33], "Ti104": [6.75, 8.65, 5.86], "Ti105": [7.0, 3.58, 0.18], "Ti106": [6.84, 0.49, 10.09], "Ti107": [8.76, 10.77, 7.73], "Ba108": [6.24, 6.41, 10.04]}}, "gap_in_hse06_ev": 4.27, "gap_in_r2scan_ev": 3.01, "levels": [{"charges": "0/−1", "above_valence_edge_in_hse06_ev": 2.36, "below_conduction_edge_in_hse06_ev": 1.91, "above_valence_edge_in_r2scan_ev": 1.6, "notes_on_hse06": ["Here the spin changes on the atoms beside the Ba, and hardly on the Ba itself."]}, {"charges": "−1/−2", "above_valence_edge_in_hse06_ev": 1.13, "below_conduction_edge_in_hse06_ev": 3.14, "above_valence_edge_in_r2scan_ev": 0.32, "notes_on_hse06": ["Here the spin changes on the atoms beside the Ba, and hardly on the Ba itself."]}, {"charges": "0/−2", "above_valence_edge_in_hse06_ev": 1.75, "below_conduction_edge_in_hse06_ev": 2.52, "above_valence_edge_in_r2scan_ev": 0.96}], "vertical_levels": [{"from_charge": "−1", "to_charge": "−2", "above_valence_edge_in_hse06_ev": 2.71, "below_conduction_edge_in_hse06_ev": 1.56}, {"from_charge": "−2", "to_charge": "−1", "above_valence_edge_in_hse06_ev": 0.04, "below_conduction_edge_in_hse06_ev": 4.23}], "states_in_hse06": [{"charge": "0", "unpaired_electrons": 0, "carriers": "on or beside the defect", "lowest_of_the_charges_tried_at_fermi_levels": "below 1.75 eV", "formation_energy_in_r2scan_ev": 5.27, "bonds_of_the_added_Ba": "O at 2.56, O at 2.62, O at 2.68, O at 2.72, O at 2.73, O at 2.81, O at 2.95, O at 3.14, O at 3.21 Å", "new_bonds_between_anions": ["O16–O46 at 1.40 Å"], "other_minima": [{"uncorrected_energy_over_this_in_hse06_ev": 0.56, "unpaired_electrons": 0}], "unpaired_electrons_tried_in_either_method": [0, 2], "starts": {"HSE06": 3, "r²SCAN": 27}, "largest_force_ev_per_angstrom": 0.029, "relaxed_positions_of_atoms_that_moved_over_0.15_angstrom": {"O2": [8.91, 7.15, 10.3], "O3": [4.55, 6.38, 8.68], "O4": [3.22, 1.93, 10.46], "O5": [6.08, 9.7, 2.59], "O6": [5.36, 1.93, 8.07], "O7": [6.81, 10.25, 8.55], "O8": [3.21, 4.75, 2.59], "O9": [6.75, 10.14, 5.9], "O11": [1.83, 2.54, 7.89], "O12": [2.76, 7.25, 7.13], "O14": [10.41, 10.46, 5.09], "O15": [7.64, 7.89, 4.69], "O16": [4.62, 7.23, 2.46], "O17": [2.83, 9.86, 0.57], "O18": [6.62, 1.98, 11.12], "O19": [7.98, 9.93, 11.34], "O20": [10.77, 7.37, 8.17], "O21": [2.17, 7.58, 9.94], "O22": [2.93, 9.22, 2.84], "O23": [3.61, 0.06, 8.09], "O24": [3.69, 6.33, 4.93], "O25": [1.68, 10.48, 9.52], "O26": [4.27, 0.72, 3.08], "O27": [4.83, 8.89, 4.73], "O28": [8.72, 9.97, 3.24], "O31": [1.75, 1.32, 3.53], "O35": [2.09, 4.67, 11.06], "O36": [8.86, 6.11, 3.54], "O38": [9.67, 9.5, 9.17], "O39": [1.17, 9.31, 7.48], "O40": [0.44, 9.34, 2.7], "O41": [4.83, 2.98, 4.17], "O42": [8.06, 3.29, 1.99], "O43": [4.51, 4.56, 6.6], "O46": [4.57, 8.19, 12.42], "O47": [2.49, 3.33, 4.94], "O49": [6.98, 1.43, 3.76], "O50": [5.19, 10.33, 10.9], "O51": [0.48, 2.57, 10.32], "O52": [5.59, 3.66, 1.6], "O53": [7.23, 5.63, 0.84], "O54": [6.29, 4.28, 9.72], "O56": [2.01, 8.58, 5.04], "O57": [6.17, 6.56, 5.97], "O59": [5.25, 8.54, 7.25], "O61": [5.82, 5.19, 3.61], "O62": [4.28, 5.96, 11.25], "O65": [8.75, 9.08, 6.97], "O68": [0.95, 5.69, 6.2], "O70": [7.45, 7.29, 8.02], "O71": [2.18, 0.62, 5.75], "Ti73": [9.72, 2.89, 1.23], "Ti75": [6.58, 3.21, 3.24], "Ti77": [3.46, 10.81, 10.13], "Ti78": [4.71, 5.29, 1.89], "Ti79": [9.09, 7.85, 8.56], "Ti80": [7.32, 5.86, 4.67], "Ti82": [3.42, 1.65, 4.5], "Ti83": [3.58, 7.96, 4.08], "Ti84": [9.14, 8.14, 3.72], "Ti85": [5.86, 10.49, 4.23], "Ti87": [0.78, 2.97, 3.84], "Ti88": [0.9, 8.81, 9.41], "Ti92": [1.67, 0.52, 7.49], "Ti95": [8.87, 6.34, 0.88], "Ti96": [4.0, 4.5, 4.86], "Ti97": [5.3, 0.2, 7.27], "Ti100": [4.52, 9.93, 1.74], "Ti101": [8.82, 0.93, 4.37], "Ti104": [6.99, 8.29, 6.51], "Ti107": [8.96, 10.75, 7.82], "Ba108": [6.14, 7.62, 10.27]}}, {"charge": "−1", "unpaired_electrons": 1, "carriers": "on or beside the defect", "formation_energy_in_r2scan_ev": 6.88, "correction_included_in_hse06_ev": -0.16, "bonds_of_the_added_Ba": "O at 2.45, O at 2.49, O at 2.49, O at 2.71, O at 2.77, O at 2.78, O at 2.83, O at 3.09, O at 3.23 Å", "atoms_with_most_spin": [{"atom": "O59", "spin": 0.59, "from_the_added_atom_angstrom": 2.8, "bonds": "Ti at 1.93, Ti at 1.96, Ba at 2.78 Å"}, {"atom": "O7", "spin": 0.39, "from_the_added_atom_angstrom": 3.1, "bonds": "Ti at 1.94, Ti at 2.10, Ti at 2.24, Ba at 3.09 Å"}], "other_minima": [{"uncorrected_energy_over_this_in_hse06_ev": -0.11, "unpaired_electrons": 1, "carriers": "some trapped elsewhere in the film"}, {"uncorrected_energy_over_this_in_hse06_ev": 0.2, "unpaired_electrons": 1}, {"uncorrected_energy_over_this_in_hse06_ev": 1.44, "unpaired_electrons": 1, "carriers": "some trapped elsewhere in the film"}], "unpaired_electrons_tried_in_either_method": [1], "starts": {"HSE06": 6, "r²SCAN": 18}, "largest_force_ev_per_angstrom": 0.023, "relaxed_positions_of_atoms_that_moved_over_0.15_angstrom": {"O1": [8.82, 3.59, 10.89], "O2": [8.78, 7.21, 10.03], "O3": [4.61, 6.09, 8.47], "O5": [5.9, 10.01, 2.43], "O6": [5.59, 1.93, 8.59], "O7": [7.0, 10.34, 8.32], "O8": [3.12, 4.87, 2.3], "O10": [10.26, 5.52, 0.89], "O11": [2.04, 2.4, 7.89], "O12": [2.97, 7.09, 7.02], "O13": [4.88, 1.19, 5.82], "O14": [10.31, 10.51, 4.99], "O15": [7.77, 7.88, 4.58], "O16": [4.34, 7.49, 2.44], "O18": [6.63, 1.97, 11.2], "O20": [10.81, 7.29, 8.1], "O21": [2.16, 7.42, 9.82], "O23": [3.66, 0.16, 8.23], "O24": [3.62, 6.24, 4.75], "O25": [1.74, 10.39, 9.62], "O26": [4.05, 0.97, 3.45], "O27": [4.91, 9.03, 4.78], "O31": [1.55, 1.34, 3.61], "O32": [7.32, 3.99, 4.77], "O33": [9.54, 2.14, 3.45], "O35": [2.04, 4.67, 10.96], "O38": [9.79, 9.5, 9.06], "O39": [1.43, 9.17, 7.58], "O41": [4.47, 3.41, 4.09], "O42": [7.8, 3.4, 2.08], "O43": [4.56, 4.28, 6.74], "O46": [6.18, 7.86, 12.06], "O47": [2.16, 3.28, 5.12], "O48": [3.87, 3.93, 9.42], "O49": [6.76, 1.67, 3.67], "O50": [5.33, 10.15, 10.64], "O51": [0.49, 2.5, 10.11], "O52": [5.46, 3.99, 1.54], "O53": [7.2, 5.62, 0.79], "O54": [6.41, 4.44, 9.78], "O56": [2.04, 8.57, 5.12], "O57": [6.08, 6.65, 5.86], "O59": [5.61, 9.12, 7.28], "O60": [1.69, 4.75, 8.49], "O62": [4.34, 6.21, 11.11], "O63": [1.0, 4.85, 3.58], "O64": [0.48, 3.22, 1.91], "O65": [8.85, 9.22, 6.82], "O67": [10.33, 3.67, 5.35], "O68": [1.04, 5.58, 6.16], "O69": [10.62, 1.02, 7.59], "O70": [7.61, 7.36, 7.59], "O71": [2.26, 0.51, 5.79], "O72": [7.17, 3.78, 7.45], "Ti73": [9.45, 2.71, 1.54], "Ti75": [6.27, 3.46, 3.27], "Ti76": [5.45, 3.77, 8.39], "Ti77": [3.48, 10.68, 10.27], "Ti78": [5.4, 6.06, 1.59], "Ti79": [9.18, 7.93, 8.31], "Ti81": [1.05, 3.91, 7.11], "Ti82": [3.38, 1.79, 4.83], "Ti83": [3.61, 8.11, 4.1], "Ti85": [5.73, 10.72, 4.09], "Ti88": [0.96, 8.72, 9.42], "Ti89": [4.49, 6.04, 6.62], "Ti91": [9.6, 2.84, 9.41], "Ti92": [1.75, 0.45, 7.54], "Ti93": [1.31, 5.03, 1.52], "Ti95": [8.81, 6.48, 0.63], "Ti96": [3.07, 4.66, 4.02], "Ti97": [5.26, 0.5, 7.45], "Ti100": [4.97, 9.0, 1.36], "Ti104": [7.11, 8.52, 6.23], "Ti105": [6.84, 3.71, 0.33], "Ti106": [6.88, 0.62, 10.15], "Ti107": [9.09, 10.86, 7.73], "Ba108": [6.14, 7.65, 9.58]}}, {"charge": "−2", "unpaired_electrons": 0, "lowest_of_the_charges_tried_at_fermi_levels": "above 1.75 eV", "formation_energy_in_r2scan_ev": 7.2, "correction_included_in_hse06_ev": -0.24, "bonds_of_the_added_Ba": "O at 2.44, O at 2.48, O at 2.50, O at 2.72, O at 2.78, O at 2.79, O at 2.79, O at 3.07 Å", "other_minima": [{"uncorrected_energy_over_this_in_hse06_ev": 0.08, "unpaired_electrons": 0}, {"uncorrected_energy_over_this_in_hse06_ev": 0.26, "unpaired_electrons": 0}], "unpaired_electrons_tried_in_either_method": [0, 2], "starts": {"HSE06": 3, "r²SCAN": 13}, "largest_force_ev_per_angstrom": 0.031, "relaxed_positions_of_atoms_that_moved_over_0.15_angstrom": {"O1": [8.83, 3.65, 10.93], "O2": [8.75, 7.25, 10.02], "O3": [4.55, 6.21, 8.48], "O5": [5.87, 10.07, 2.39], "O6": [5.55, 1.88, 8.59], "O7": [7.09, 10.43, 8.46], "O8": [3.09, 4.83, 2.3], "O10": [10.29, 5.59, 0.86], "O11": [2.06, 2.39, 7.89], "O12": [2.92, 7.06, 6.97], "O13": [4.9, 1.15, 5.87], "O14": [10.29, 10.48, 4.98], "O15": [7.75, 7.87, 4.56], "O16": [4.33, 7.49, 2.41], "O18": [6.65, 2.01, 11.19], "O20": [10.78, 7.3, 8.08], "O21": [2.13, 7.42, 9.82], "O23": [3.69, 0.09, 8.24], "O24": [3.62, 6.23, 4.73], "O25": [1.74, 10.4, 9.61], "O26": [4.01, 0.98, 3.5], "O27": [4.89, 9.02, 4.66], "O31": [1.49, 1.33, 3.57], "O32": [7.31, 3.99, 4.77], "O33": [9.51, 2.13, 3.47], "O35": [2.05, 4.68, 10.96], "O38": [9.8, 9.52, 9.06], "O39": [1.43, 9.16, 7.57], "O41": [4.47, 3.42, 4.12], "O42": [7.78, 3.41, 2.1], "O43": [4.55, 4.31, 6.78], "O46": [6.2, 7.89, 12.05], "O47": [2.15, 3.26, 5.15], "O48": [3.87, 3.98, 9.41], "O49": [6.73, 1.68, 3.68], "O50": [5.34, 10.17, 10.65], "O51": [0.51, 2.54, 10.11], "O52": [5.45, 4.01, 1.54], "O53": [7.2, 5.63, 0.78], "O54": [6.4, 4.41, 9.76], "O56": [2.02, 8.57, 5.1], "O57": [6.07, 6.63, 5.84], "O59": [5.53, 9.03, 7.15], "O60": [1.68, 4.75, 8.48], "O62": [4.35, 6.23, 11.11], "O63": [0.99, 4.85, 3.59], "O64": [0.43, 3.25, 1.91], "O65": [8.77, 9.26, 6.86], "O66": [8.55, 1.49, 9.21], "O67": [10.31, 3.66, 5.35], "O68": [1.01, 5.57, 6.16], "O69": [10.62, 1.0, 7.54], "O70": [7.59, 7.34, 7.6], "O71": [2.25, 0.52, 5.78], "O72": [7.17, 3.74, 7.45], "Ti73": [9.41, 2.7, 1.57], "Ti75": [6.26, 3.47, 3.27], "Ti76": [5.47, 3.66, 8.39], "Ti77": [3.5, 10.69, 10.26], "Ti78": [5.42, 6.09, 1.58], "Ti79": [9.15, 7.96, 8.3], "Ti81": [1.05, 3.9, 7.09], "Ti82": [3.42, 1.79, 4.91], "Ti83": [3.58, 8.09, 4.06], "Ti85": [5.72, 10.72, 4.08], "Ti88": [0.95, 8.73, 9.41], "Ti89": [4.48, 6.06, 6.64], "Ti91": [9.62, 2.94, 9.45], "Ti92": [1.71, 0.45, 7.54], "Ti93": [1.3, 5.04, 1.51], "Ti95": [8.81, 6.5, 0.61], "Ti96": [3.06, 4.65, 4.03], "Ti97": [5.31, 0.31, 7.45], "Ti100": [4.98, 9.02, 1.34], "Ti102": [2.26, 3.15, 9.7], "Ti104": [7.01, 8.48, 6.25], "Ti105": [6.83, 3.71, 0.33], "Ti106": [6.92, 0.63, 10.12], "Ti107": [9.04, 10.88, 7.79], "Ba108": [6.12, 7.73, 9.55]}}]}